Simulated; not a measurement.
{"film": "amorphous Ga₂O₃", "defect": "none", "method": "Plane-wave PAW DFT in VASP 6.6.1, with the potentials In_d, Ga_d_GW, Zn, O and H, at 450 eV, in a periodic amorphous cell of about 72 metal atoms, made self-consistent at the one k-point (¼, ¼, ¼). Each run begins with a rough one in PBEsol, which in a charged cell gives a BRMIX warning, as it starts from neutral atoms. Every run is a single point at a structure that r²SCAN relaxed in our DFT code, in a cell that a learned potential had quenched. r²SCAN and LAK are meta-GGAs, and HSE06 is a screened hybrid. A quadrupole coupling, as NMR sees it, is C_Q = eQV_zz/h, where V_zz is the largest principal value in size of the electric field gradient at the nucleus, with the atoms at rest and no spin. η is that tensor's asymmetry, from 0 to 1, and near 1 the sign of C_Q means little. Q is 2.85783 for ²H, −25.58 for ¹⁷O, 772 for ¹¹⁵In, 107 for ⁷¹Ga and 122 for ⁶⁷Zn, in mb (Pyykkö, Mol. Phys. 116, 1328, 2018), the last good to 8%. The cores are frozen, so their polarisation is left out. Semicore r²SCAN frees the s and p shells under the metals' d shells, with their _sv_GW potentials at 520 eV. In, Ga and Zn count as bonded to O within 2.65, 2.35 and 2.5 Å, and to H within 2.45, 2.2 and 2.25, and H to O within 1.3.", "film's_making": "The film is modelled by 8 cubic, periodic and stoichiometric cells of 180 atoms, with no surface and no hydrogen of their own. A learned potential cooled each from a melt, at 10 K/ps from 1,900 to 700 K, at no pressure. r²SCAN relaxed the cells to zero pressure, though a cube keeps a shear stress of about 1 GPa, and aged them: it put a vacancy (neutral, and +2) or a proton at each O, or a hydride beside each metal atom, relaxed, undid that and relaxed again, and kept any form that was over 0.04 eV lower with no O–O or metal–metal bond. A wider search can still find lower ones. A sputtered or ALD film isn't made so, and its structure may differ.", "known_errors": "Against PySCF's r²SCAN with all electrons in 11 small molecules, the gradients at In, Ga and Zn were on average 10 to 12% too small with the usual potentials, and 2 to 4% with semicore ones, which free the next s and p shells. With either they were about 4% too small at O, and 3% too large at H. In four cells of amorphous InGaZnO₄, semicore potentials raised In's by 10%, Ga's by 9% and Zn's by 4%. No value here is corrected for that. In five defects' cells with the usual potentials, a cutoff of 600 eV or four k-points moved an element's in r²SCAN by under 1% on average. No larger cell was tried, and no second code has repeated a film.", "lab_check": "Against seven measured couplings of Zn, Ga and O in crystalline oxides and hydroxides, r²SCAN's median miss was 20%, which misses our bar of 15%, LAK's 20% and HSE06's 18%. r²SCAN's were 20 to 26% too small at three Ga, 43% at the one Zn, and up to 17% too large at three O. With semicore potentials, which we tried afterwards, its median miss was 18%. We found none at In or H, or in a film.", "series": "Quadrupole couplings: perfect cells of amorphous Ga₂O₃", "cell": {"name": "cell 1", "atoms": "Ga72 O108", "side_Å": 12.95, "film's_density_g/cm³": 5.26}, "⁷¹Ga": {"columns": "the atom (and its neighbours), its shortest and longest bonds in Å, C_Q in MHz in r²SCAN, LAK, HSE06 and semicore r²SCAN, and η in r²SCAN", "rows": ["0 (4 O) 1.84 1.87 13.0 13.1 13.4 14.4 0.93", "1 (4 O) 1.81 1.87 19.2 19.2 19.8 21.4 0.77", "2 (5 O) 1.81 2.30 17.4 17.4 17.9 18.9 0.11", "3 (5 O) 1.87 2.09 -15.3 -15.5 -15.9 -17.3 0.52", "4 (6 O) 1.91 2.10 7.4 7.4 7.6 8.0 0.38", "5 (4 O) 1.82 1.90 16.6 16.8 17.0 18.7 0.60", "6 (5 O) 1.85 2.02 -24.3 -24.6 -25.2 -25.7 0.28", "7 (6 O) 1.88 2.27 23.8 24.3 24.6 25.3 0.88", "8 (4 O) 1.82 1.90 16.9 17.1 17.8 18.6 0.80", "9 (4 O) 1.77 2.00 30.0 30.1 31.3 32.8 0.93", "10 (4 O) 1.78 1.89 -23.9 -23.9 -24.8 -26.3 0.15", "11 (5 O) 1.87 2.11 -15.0 -15.1 -15.4 -16.7 0.59", "12 (5 O) 1.86 2.02 -9.0 -9.0 -9.3 -9.8 0.37", "13 (5 O) 1.87 2.06 -11.0 -11.3 -11.4 -12.2 0.83", "14 (4 O) 1.86 1.88 19.0 18.9 19.5 20.5 0.16", "15 (5 O) 1.83 2.13 -17.9 -18.0 -18.6 -19.0 0.74", "16 (5 O) 1.87 2.16 17.4 17.5 18.1 19.0 0.95", "17 (5 O) 1.89 2.00 18.5 18.4 18.8 20.3 0.20", "18 (4 O) 1.81 1.87 -17.0 -17.2 -17.8 -18.9 0.36", "19 (4 O) 1.81 1.90 -22.3 -22.5 -23.3 -24.5 0.57", "20 (4 O) 1.84 1.90 15.6 15.7 16.1 17.6 0.77", "21 (4 O) 1.86 1.90 14.5 14.4 14.8 16.2 0.75", "22 (4 O) 1.83 1.87 -13.9 -13.9 -14.4 -15.7 0.23", "23 (4 O) 1.83 1.89 -7.9 -7.9 -8.2 -9.0 0.38", "24 (5 O) 1.83 1.98 -16.9 -17.0 -17.5 18.5 0.98", "25 (6 O) 1.82 2.32 -24.5 -24.8 -25.3 -25.6 0.11", "26 (5 O) 1.90 2.07 6.6 6.8 7.0 6.9 0.76", "27 (5 O) 1.90 1.97 -11.9 -11.9 -12.2 -13.4 0.50", "28 (4 O) 1.83 1.90 -25.5 -25.6 -26.6 -28.5 0.32", "29 (6 O) 1.90 2.09 7.8 7.9 8.1 8.8 0.55", "30 (5 O) 1.84 2.02 -20.3 -20.4 -20.9 -21.7 0.61", "31 (4 O) 1.83 1.87 -13.7 -13.7 -14.4 -14.8 0.61", "32 (4 O) 1.83 1.93 -12.3 -12.5 -12.8 -12.6 0.07", "33 (4 O) 1.83 1.87 -12.9 -13.0 -13.4 -14.3 0.69", "34 (5 O) 1.88 2.03 9.3 9.3 9.7 10.1 0.57", "35 (5 O) 1.82 2.23 -11.2 -11.4 -11.7 -12.0 0.99", "36 (6 O) 1.90 2.09 7.8 7.9 8.2 8.2 0.86", "37 (5 O) 1.88 2.04 -4.8 -4.9 -4.8 -5.3 0.98", "38 (4 O) 1.81 1.89 19.4 19.3 19.9 20.8 0.28", "39 (5 O) 1.81 2.03 -10.5 -10.5 -10.8 -10.7 0.90", "40 (4 O) 1.80 1.93 -17.2 -17.3 -18.1 -18.6 0.29", "41 (5 O) 1.81 2.30 -23.9 -24.1 -24.8 -26.1 0.58", "42 (5 O) 1.84 2.06 14.2 14.3 14.6 15.3 0.47", "43 (4 O) 1.83 1.90 -20.2 -20.2 -21.2 -22.2 0.29", "44 (4 O) 1.80 1.94 -12.4 -12.4 -13.0 -14.2 0.71", "45 (5 O) 1.89 2.06 -6.7 -6.8 -7.1 -7.1 0.79", "46 (5 O) 1.84 1.97 18.8 18.8 19.4 20.1 0.33", "47 (5 O) 1.85 2.15 17.5 17.5 18.2 18.1 0.37", "48 (5 O) 1.84 2.28 -21.5 -21.6 -22.4 -23.3 0.95", "49 (4 O) 1.79 1.91 21.2 21.3 21.6 22.8 0.64", "50 (5 O) 1.91 2.09 -19.0 -19.0 -19.5 -20.1 0.27", "51 (4 O) 1.80 1.90 20.4 20.5 21.2 -22.1 0.96", "52 (5 O) 1.89 1.95 12.4 12.5 12.6 13.6 0.80", "53 (5 O) 1.85 2.12 -21.7 -21.8 -22.5 -24.0 0.49", "54 (4 O) 1.83 1.86 -16.9 -16.9 -17.6 -18.6 0.58", "55 (5 O) 1.81 2.25 21.5 22.0 22.2 22.4 0.89", "56 (5 O) 1.89 2.01 11.8 11.8 12.1 12.5 0.29", "57 (5 O) 1.86 1.99 21.4 21.7 21.9 23.1 0.94", "58 (5 O) 1.89 2.02 18.4 18.4 18.9 19.8 0.07", "59 (5 O) 1.81 2.11 21.7 22.0 22.4 23.0 0.19", "60 (5 O) 1.88 1.98 -18.2 -18.2 -18.7 19.6 0.93", "61 (4 O) 1.82 1.91 14.1 14.4 14.7 15.0 0.57", "62 (4 O) 1.79 1.88 -13.5 -13.5 -13.9 -14.9 0.58", "63 (4 O) 1.82 1.94 16.2 16.3 16.6 17.7 0.18", "64 (4 O) 1.85 1.89 -12.2 -12.1 -12.6 -13.5 0.88", "65 (4 O) 1.85 1.87 19.8 19.7 20.4 21.5 0.92", "66 (4 O) 1.81 1.90 22.4 22.4 23.0 24.2 0.21", "67 (5 O) 1.87 2.08 7.5 7.6 7.7 7.9 0.76", "68 (5 O) 1.85 2.11 -21.0 -21.3 -21.6 -22.4 0.59", "69 (4 O) 1.80 1.88 16.0 16.2 16.6 17.7 0.68", "70 (4 O) 1.80 1.84 -6.1 6.0 -6.2 6.8 1.00", "71 (4 O) 1.85 1.89 10.6 10.8 10.9 11.4 0.90"], "mean_size_of_C_Q_MHz": {"all": {"r²SCAN": 16.1, "LAK": 16.2, "HSE06": 16.6, "semicore r²SCAN": 17.5}, "the 33 with 4 O": {"r²SCAN": 16.8, "LAK": 16.8, "HSE06": 17.4, "semicore r²SCAN": 18.4}, "the 34 with 5 O": {"r²SCAN": 15.7, "LAK": 15.8, "HSE06": 16.2, "semicore r²SCAN": 16.9}, "the 5 with 6 O": {"r²SCAN": 14.3, "LAK": 14.5, "HSE06": 14.8, "semicore r²SCAN": 15.2}}}, "¹⁷O": {"columns": "the atom (and its neighbours), its shortest and longest bonds in Å, C_Q in MHz in r²SCAN, LAK, HSE06 and semicore r²SCAN, and η in r²SCAN", "rows": ["72 (Ga3) 1.86 2.09 -4.81 -4.54 -4.97 -4.83 0.92", "73 (Ga3) 1.85 1.90 5.14 4.74 5.30 5.15 0.44", "74 (Ga3) 1.83 1.93 5.71 5.40 5.91 5.74 0.55", "75 (Ga3) 1.81 1.94 5.81 5.49 5.97 5.83 0.24", "76 (Ga3) 1.83 1.95 -4.71 -4.47 -4.86 -4.74 0.87", "77 (Ga3) 1.83 2.11 4.97 4.60 5.16 4.97 0.52", "78 (Ga4) 1.90 2.10 -4.39 -4.21 -4.47 -4.40 0.43", "79 (Ga3) 1.88 1.99 -3.24 -3.08 -3.35 -3.25 0.85", "80 (Ga3) 1.83 1.95 4.41 4.10 4.57 4.42 0.70", "81 (Ga3) 1.81 2.02 5.33 4.97 5.51 5.34 0.81", "82 (Ga3) 1.81 2.06 5.44 5.12 5.61 5.46 0.40", "83 (Ga4) 1.93 2.30 -4.05 -3.92 -4.14 -4.06 0.62", "84 (Ga3) 1.83 1.92 5.48 5.16 5.63 5.50 0.45", "85 (Ga3) 1.83 1.98 5.97 5.63 6.14 5.99 0.53", "86 (Ga3) 1.85 1.98 -4.74 -4.56 -4.87 -4.76 0.72", "87 (Ga3) 1.83 2.05 -5.18 -4.87 -5.35 -5.20 0.88", "88 (Ga4) 1.84 2.15 2.64 2.51 2.76 2.66 0.98", "89 (Ga3) 1.88 1.90 6.12 5.79 6.30 6.14 0.55", "90 (Ga3) 1.86 1.95 6.23 5.91 6.38 6.25 0.25", "91 (Ga3) 1.83 1.96 5.74 5.38 5.91 5.75 0.83", "92 (Ga3) 1.89 1.92 7.26 6.94 7.41 7.28 0.37", "93 (Ga3) 1.83 1.91 6.04 5.64 6.23 6.06 0.21", "94 (Ga3) 1.90 2.00 5.54 5.06 5.78 5.55 0.75", "95 (Ga3) 1.86 1.91 4.42 4.19 4.58 4.44 0.19", "96 (Ga3) 1.85 1.91 5.77 5.31 6.02 5.79 0.08", "97 (Ga3) 1.84 1.89 5.73 5.40 5.89 5.75 0.07", "98 (Ga3) 1.79 1.90 5.29 4.81 5.54 5.31 0.74", "99 (Ga3) 1.87 1.95 5.38 5.05 5.55 5.40 0.64", "100 (Ga3) 1.81 1.96 6.06 5.64 6.26 6.08 0.25", "101 (Ga3) 1.84 1.88 6.23 5.79 6.45 6.26 0.48", "102 (Ga3) 1.86 1.92 4.82 4.55 4.94 4.84 0.29", "103 (Ga3) 1.81 1.91 5.69 5.28 5.88 5.70 0.58", "104 (Ga3) 1.87 1.95 6.26 5.90 6.41 6.28 0.64", "105 (Ga3) 1.85 1.90 5.36 5.05 5.54 5.39 0.48", "106 (Ga4) 1.94 2.30 -3.56 -3.43 -3.65 -3.56 0.82", "107 (Ga2) 1.77 1.80 -7.35 -6.94 -7.59 -7.38 0.28", "108 (Ga3) 1.81 1.90 5.28 4.90 5.51 5.30 0.65", "109 (Ga3) 1.83 2.07 6.82 6.44 6.94 6.84 0.12", "110 (Ga3) 1.89 1.94 5.55 5.14 5.77 5.57 0.60", "111 (Ga3) 1.86 2.02 4.28 4.08 4.40 4.30 0.38", "112 (Ga3) 1.81 1.90 6.09 5.70 6.29 6.11 0.21", "113 (Ga3) 1.81 2.05 5.25 5.07 5.36 5.28 0.44", "114 (Ga3) 1.85 1.94 4.61 4.22 4.81 4.63 0.84", "115 (Ga3) 1.85 1.94 4.18 3.91 4.31 4.20 0.93", "116 (Ga3) 1.87 1.95 6.58 6.15 6.74 6.60 0.43", "117 (Ga3) 1.88 1.90 5.97 5.63 6.16 5.99 0.70", "118 (Ga3) 1.81 1.94 4.50 4.21 4.68 4.52 0.53", "119 (Ga3) 1.87 1.93 6.70 6.32 6.86 6.72 0.15", "120 (Ga3) 1.88 2.06 5.11 4.92 5.20 5.13 0.81", "121 (Ga3) 1.84 2.03 4.04 3.87 4.14 4.05 0.46", "122 (Ga3) 1.87 2.00 4.48 4.10 4.71 4.50 0.73", "123 (Ga3) 1.86 1.94 6.07 5.62 6.30 6.09 0.33", "124 (Ga3) 1.85 2.16 -4.75 -4.53 -4.89 -4.77 0.54", "125 (Ga3) 1.85 2.09 5.02 4.71 5.20 5.04 0.42", "126 (Ga3) 1.85 1.96 5.90 5.54 6.10 5.92 0.09", "127 (Ga4) 1.96 2.28 2.52 2.43 2.59 2.53 0.89", "128 (Ga3) 1.92 1.94 5.86 5.53 5.98 5.89 0.30", "129 (Ga3) 1.84 1.90 5.36 5.07 5.52 5.37 0.07", "130 (Ga3) 1.82 1.85 6.02 5.70 6.20 6.05 0.02", "131 (Ga3) 1.87 1.93 5.85 5.39 6.05 5.87 0.48", "132 (Ga3) 1.78 2.27 5.89 5.48 6.07 5.91 0.94", "133 (Ga3) 1.82 1.92 5.40 5.03 5.55 5.41 0.63", "134 (Ga3) 1.88 2.02 4.54 4.21 4.73 4.56 0.63", "135 (Ga3) 1.88 1.90 -3.28 -3.04 -3.45 -3.30 0.90", "136 (Ga3) 1.82 1.97 5.26 4.89 5.46 5.28 0.67", "137 (Ga3) 1.87 2.02 4.33 4.14 4.44 4.35 0.35", "138 (Ga3) 1.80 2.03 3.08 -2.91 -3.19 -3.09 1.00", "139 (Ga3) 1.84 1.90 3.67 3.40 3.79 3.69 0.45", "140 (Ga3) 1.84 1.95 5.59 5.21 5.78 5.61 0.46", "141 (Ga3) 1.86 2.00 6.34 6.03 6.49 6.37 0.31", "142 (Ga3) 1.85 1.91 5.33 4.90 5.58 5.35 0.49", "143 (Ga4) 1.86 2.13 3.06 2.89 3.15 3.09 0.68", "144 (Ga3) 1.82 2.04 4.79 4.55 4.91 4.81 0.73", "145 (Ga3) 1.83 1.98 5.49 5.17 5.65 5.51 0.24", "146 (Ga3) 1.80 2.08 -4.03 -3.83 -4.15 -4.03 0.76", "147 (Ga3) 1.86 1.89 5.39 4.94 5.63 5.41 0.38", "148 (Ga3) 1.88 1.97 3.58 3.42 3.69 3.59 0.56", "149 (Ga3) 1.85 2.25 5.01 4.66 5.23 5.03 0.41", "150 (Ga3) 1.86 1.89 6.84 6.49 6.98 6.87 0.21", "151 (Ga3) 1.85 2.08 4.35 4.01 4.46 4.36 0.51", "152 (Ga3) 1.87 1.89 6.38 5.93 6.58 6.40 0.34", "153 (Ga3) 1.84 2.04 6.30 5.79 6.54 6.32 0.05", "154 (Ga3) 1.82 1.91 6.19 5.79 6.38 6.21 0.22", "155 (Ga3) 1.86 1.97 3.75 3.43 3.99 3.77 0.73", "156 (Ga3) 1.81 1.89 4.87 4.54 5.07 4.89 0.17", "157 (Ga3) 1.81 1.88 5.07 4.60 5.32 5.09 0.46", "158 (Ga3) 1.83 2.02 4.95 4.61 5.10 4.97 0.62", "159 (Ga4) 1.87 2.32 -2.23 -2.11 -2.32 -2.24 0.94", "160 (Ga3) 1.84 1.99 -2.85 2.74 -2.94 -2.86 0.99", "161 (Ga3) 1.84 2.03 6.55 6.15 6.73 6.57 0.30", "162 (Ga3) 1.86 1.93 6.11 5.72 6.33 6.14 0.71", "163 (Ga3) 1.86 1.95 5.82 5.49 5.98 5.84 0.73", "164 (Ga3) 1.87 2.06 -4.20 -4.05 -4.29 -4.22 0.59", "165 (Ga3) 1.87 1.99 -3.08 -2.97 -3.15 -3.09 0.98", "166 (Ga3) 1.82 1.87 4.92 4.58 5.13 4.95 0.13", "167 (Ga4) 1.90 2.11 1.81 1.71 1.90 1.83 0.50", "168 (Ga3) 1.80 1.88 5.38 4.94 5.63 5.40 0.19", "169 (Ga3) 1.85 2.06 5.21 4.99 5.31 5.23 0.45", "170 (Ga3) 1.86 1.90 6.40 5.96 6.64 6.43 0.41", "171 (Ga3) 1.79 1.94 5.00 4.60 5.22 5.02 0.61", "172 (Ga3) 1.86 1.95 4.98 4.66 5.17 4.99 0.73", "173 (Ga3) 1.83 1.97 5.43 5.11 5.63 5.46 0.40", "174 (Ga3) 1.86 1.89 5.97 5.53 6.20 5.99 0.37", "175 (Ga3) 1.84 1.91 5.51 5.13 5.71 5.53 0.25", "176 (Ga4) 1.86 2.23 4.77 4.60 4.86 4.79 0.87", "177 (Ga3) 1.80 2.02 5.29 4.93 5.44 5.31 0.92", "178 (Ga3) 1.85 1.92 5.00 4.63 5.21 5.02 0.59", "179 (Ga3) 1.84 1.91 4.57 4.26 4.78 4.58 0.71"], "mean_size_of_C_Q_MHz": {"all": {"r²SCAN": 5.11, "LAK": 4.79, "HSE06": 5.27, "semicore r²SCAN": 5.13}, "the 98 with 3 metals": {"r²SCAN": 5.26, "LAK": 4.92, "HSE06": 5.43, "semicore r²SCAN": 5.28}, "the 9 with 4 metals": {"r²SCAN": 3.22, "LAK": 3.09, "HSE06": 3.32, "semicore r²SCAN": 3.24}}}, "run_times": ["r²SCAN ground state, with core levels and field gradients, in VASP (180 atoms): 492 s on 16 vCPUs (AMD EPYC).", "LAK ground state, with core levels and field gradients, in VASP (180 atoms): 582 s on 16 vCPUs (Intel Xeon).", "HSE06 ground state, with core levels and field gradients, in VASP (180 atoms): 4,489 s on 16 vCPUs (AMD EPYC).", "semicore r²SCAN ground state, with core levels and field gradients, in VASP (180 atoms): 2,198 s on 16 vCPUs (AMD EPYC)."]}